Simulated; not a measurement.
{"formula": "Cu2ZnSnSe4", "space_group": "I-42m", "property": "Seebeck coefficient against doping and temperature", "of": {"carriers": "holes"}, "method": {"name": "Boltzmann equation at a constant relaxation time, on r²SCAN's bands with spin–orbit coupling", "program": "The DFT code and BoltzTraP2 26.3.1", "known_error": "In our tests on six undoped semimetals at 300 K, it had the wrong sign in four, and missed the measured coefficients by 9 to 177 μV/K. In later tests with the DFT code on ScAs and WSi₂, whose bands overlap by over 1 eV, it had the right signs, and missed their small coefficients by up to 7 μV/K. In our tests on 18 doped crystals with gaps under 1 eV in r²SCAN, it missed 76 measured coefficients by 24 μV/K in the median, and nine in ten by under 100."}, "notes": ["BoltzTraP2 interpolated the bands from 167 k-points that symmetry leaves distinct, and misses further points near the edges by about 1 meV.", "The undoped values hang on the gap, and the coefficient above all on the assumption that electrons and holes have the same relaxation time.", "Each mass is that of one parabolic band with as many holes and the same conductivity or Seebeck coefficient. Those are of the holes alone, and count the undoped crystal's own among them.", "The values without an axis are for grains of all orientations side by side.", "While one sign of carrier conducts, the coefficient depends on how the relaxation time changes with energy, and not on its length. The second set of values has scattering in proportion to the density of states, which in doped crystals missed measurements by more, nearly always falling short, and sometimes had the wrong sign.", "Doping only moves the Fermi level in the static crystal's bands, which is crude at 10²¹ per cm³. Phonon drag and polarons are left out, and whether the crystal can be so doped or so heated isn't calculated.", "The remaining notes are on the crystal's structure and ground state.", "r²SCAN puts Cu's and Ag's filled d levels too high, so such a compound's gap is typically 0.6 to 1.1 eV too narrow, and can close."], "caution": "Some of these results are doubtful; see the notes after them.", "structure": {"cell": {"a": 5.69, "c": 11.417}, "sites": [["Cu", "4d", 0, 0.5, 0.25], ["Zn", "2a", 0, 0, 0], ["Sn", "2b", 0, 0, 0.5], ["Se", "8i", 0.2411, 0.2411, 0.1342]], "relaxed_in": "r²SCAN", "starting_structure": "a calculated one from the Materials Project"}, "values": {"net_doping_per_cm3": [1e+18, 1e+19, 1e+20, 1e+21], "seebeck_coefficient_microvolt_per_K": {"300 K": [-41, 154, 159, 62], "600 K": [-62, 8, 224, 113], "900 K": [-55, -32, 164, 151]}, "seebeck_coefficient_with_scattering_by_density_of_states_microvolt_per_K": {"300 K": [-78, -142, -28, 32], "600 K": [-35, -55, -125, 37], "900 K": [-24, -30, -76, -10]}, "seebeck_coefficient_by_axis_microvolt_per_K": {"a": {"300 K": [-40, 152, 156, 63], "600 K": [-65, 6, 223, 116], "900 K": [-66, -41, 162, 156]}, "c": {"300 K": [-45, 160, 164, 59], "600 K": [-54, 14, 225, 105], "900 K": [-30, -7, 170, 139]}}, "conductivity_over_relaxation_time_1e18_per_ohm_m_s": {"300 K": [0.53, 0.56, 3.6, 33], "600 K": [1.8, 1.7, 3.7, 32], "900 K": [4.3, 4.1, 4.8, 30]}, "conductivity_over_relaxation_time_by_axis_1e18_per_ohm_m_s": {"a": {"300 K": [0.57, 0.59, 3.7, 34], "600 K": [1.9, 1.8, 3.9, 34], "900 K": [4.6, 4.4, 5.1, 32]}, "c": {"300 K": [0.46, 0.5, 3.2, 31], "600 K": [1.7, 1.5, 3.4, 30], "900 K": [3.6, 3.5, 4.3, 27]}}, "undoped_seebeck_coefficient_microvolt_per_K": {"300 K": -63, "600 K": -68, "900 K": -58}, "undoped_seebeck_coefficient_with_scattering_by_density_of_states_microvolt_per_K": {"300 K": -66, "600 K": -33, "900 K": -24}, "undoped_seebeck_coefficient_by_axis_microvolt_per_K": {"a": {"300 K": -61, "600 K": -72, "900 K": -68}, "c": {"300 K": -69, "600 K": -61, "900 K": -32}}, "undoped_conductivity_over_relaxation_time_1e18_per_ohm_m_s": {"300 K": 0.59, "600 K": 1.9, "900 K": 4.3}, "undoped_conductivity_over_relaxation_time_by_axis_1e18_per_ohm_m_s": {"a": {"300 K": 0.62, "600 K": 2.0, "900 K": 4.6}, "c": {"300 K": 0.51, "600 K": 1.7, "900 K": 3.6}}, "undoped_carriers_of_each_sign_per_cm3": {"300 K": 1.7e+18, "600 K": 9.7e+18, "900 K": 3.3e+19}, "fermi_level_below_the_valence_band_top_eV": {"300 K": [-0.05, -0.01, 0.07, 0.23], "600 K": [-0.11, -0.08, 0.02, 0.22], "900 K": [-0.14, -0.13, -0.04, 0.19]}, "conductivity_mass_in_electron_masses": {"300 K": [0.75, 0.76, 0.8, 0.84], "600 K": [0.81, 0.81, 0.82, 0.87], "900 K": [0.86, 0.86, 0.87, 0.93]}, "seebeck_mass_in_electron_masses": {"300 K": [1.2, 1.2, 1.5, 2.1], "600 K": [1.6, 1.7, 1.7, 2.1], "900 K": [1.9, 1.9, 1.9, 2.1]}, "highest_power_factor_over_relaxation_time_1e10_W_per_m_K2_s": {"300 K": 13, "600 K": 41, "900 K": 69}, "doping_at_that_power_factor_per_cm3": {"300 K": 7e+20, "600 K": 1e+21, "900 K": 1e+21}, "seebeck_coefficient_at_that_power_factor_microvolt_per_K": {"300 K": 74, "600 K": 113, "900 K": 151}, "with_a_coefficient_of_at_least_100_microvolt_per_K": {"highest_power_factor_over_relaxation_time_1e10_W_per_m_K2_s": {"300 K": 12}, "doping_at_that_power_factor_per_cm3": {"300 K": 3e+20}, "seebeck_coefficient_at_that_power_factor_microvolt_per_K": {"300 K": 102}}, "gap_of_these_bands_eV": 0.01}, "ground_state": {"method": "r²SCAN", "program": "dft", "energy_above_hull_meV_per_atom": 9, "magnetic_order": "none"}, "notes_on_the_results": {"notes": ["The undoped crystal's own electrons and holes change the coefficient by 10 μV/K or more up to 10¹⁹ per cm³ at 300 K, up to 10²⁰ at 600 K and up to 10²⁰ at 900 K, and the second set's often at heavier doping and lower temperature too. Those values, of which some even have their sign reversed, hang on the gap, and on giving electrons and holes the same relaxation time. r²SCAN usually makes a gap too narrow. HSE06 gives these bands a gap of 0.57 eV.", "The bands have next to no gap or overlap, against a gap or overlap of under 0.05 eV without spin–orbit coupling. A narrow gap or an overlap can change much with the method, and these results with it.", "Within 0.3 eV of their top, the valence bands have maxima at a point near k = (0, 0, 0.06) (one valley, with one spin), at a point near k = (0, 0, 0.06) (2 valleys, with one spin) and at a point near k = (0, 0, 0.06) (2 valleys, 0.10 eV lower). Here k is in the reciprocal axes of the conventional cell. Valleys with a barrier of under 15 meV between them count as one. Where the coupling parts the spins, a valley that is named for a point may lie beside it.", "If the real crystal has a gap, even HSE06 may leave it too narrow or closed, since the structure was relaxed without one, which can move the bonds that set it.", "The highest power factor is sought among the dopings of 10¹⁷ to 10²¹ per cm³ that give the coefficient the carriers' own sign, and leave the Fermi level within 0.5 eV of the gap. At 600 and 900 K it is still rising at one of those limits. At 300 K its coefficient is under 100 μV/K in size, so the carriers' own conduction of heat would leave a poor thermoelectric."]}, "run_times": {"this_property": ["r²SCAN+SOC single point with band energies, 4 runs (8 atoms, 288 k-points): from 15 s (bands at 12 k-points) to 37 s (bands at 88 k-points) on 16 vCPUs (AMD EPYC), summing to 1.8 min.", "BoltzTraP2, band interpolation and Boltzmann transport (8 atoms, 10 bands, 167 irreducible k-points): 8 s on 4 vCPUs (AMD EPYC).", "BoltzTraP2, band interpolation and search for valleys (8 atoms, 10 bands, 167 irreducible k-points): 8 s on 4 vCPUs (AMD EPYC).", "Together these used 30 vCPU-minutes."]}}